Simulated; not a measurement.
{"formula": "LaBiO2Te", "space_group": "I4mm", "property": "effective masses", "method": {"name": "r²SCAN without spin–orbit coupling or phonons, as the bare bands' conductivity masses, averaged over each edge's carriers at 300 K", "program": "The DFT code and BoltzTraP2 26.3.1", "known_error": "Without spin–orbit coupling, masses in compounds of Tl, Pb, Bi, Po or At can be far off, and in our tests on two lead chalcogenides were about four times the measured ones or more."}, "notes": ["A carrier's mass is the harmonic mean over directions.", "The distance to the next band is the least at one k-point, among the states within 0.1 eV of the edge.", "Spin–orbit coupling on its heavy atoms can change the masses markedly.", "Coordinates of k are in the reciprocal axes of the conventional cell.", "The remaining notes are on the crystal's structure and ground state.", "Without spin–orbit coupling, the gap in r²SCAN of a compound of Pb, Bi or Po can be far wider than the real one, as it is in PbTe and Bi₂Te₃.", "With spin–orbit coupling a gap in r²SCAN is usually too narrow, so it needn't be nearer the real one than the gap without."], "caution": "Some of these results are doubtful; see the notes after them.", "structure": {"cell": {"a": 4.068, "c": 12.886}, "sites": [["La", "2a", 0, 0, 0], ["Bi", "2a", 0, 0, 0.3128], ["O", "4b", 0, 0.5, 0.4005], ["Te", "2a", 0, 0, 0.6516]], "relaxed_in": "r²SCAN", "starting_structure": "a calculated one from the Open Quantum Materials Database"}, "values": {"electron_mass_mₑ": 0.22, "electron_masses_by_direction_mₑ": {"in the ab plane": 0.16, "along c": 1.0}, "electron_density_of_states_mass_mₑ": 0.29, "effective_density_of_conduction_states_at_300_K_per_cm3": 3.9e+18, "conduction_bottom_at": "zone-boundary point k = (0, 0, 1)", "distance_to_the_next_conduction_band_eV": 1.6, "hole_mass_mₑ": 0.69, "hole_masses_by_direction_mₑ": {"in the ab plane": 0.46, "along c": 46}, "hole_density_of_states_mass_mₑ": 4.7, "effective_density_of_valence_states_at_300_K_per_cm3": 2.6e+20, "valence_top_at": "near k = (0.45, 0, 1)", "distance_to_the_next_valence_band_eV": 0.91}, "ground_state": {"method": "r²SCAN", "program": "dft", "energy_above_hull_meV_per_atom": 51, "magnetic_order": "none"}, "notes_on_the_results": {"notes": ["With spin–orbit coupling the valence top is at Γ, so the holes' masses may differ from these."]}, "run_times": {"this_property": ["r²SCAN single point with band energies, 7 runs (5 atoms, 100 k-points): from 6 s (bands at 1 k-point) to 21 s (bands at 320 k-points) on 4 vCPUs (AMD EPYC), summing to 1.7 min.", "BoltzTraP2, band interpolation and Boltzmann transport (5 atoms, 3 bands, 696 irreducible k-points): 26 s on 4 vCPUs (Intel Xeon).", "Together these used 8.4 vCPU-minutes."]}}